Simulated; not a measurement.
{"series": "Ions by the loss of Me from SiMeₙ(OEt), in the gas", "what_changes": "the number of Me ligands, n", "about": "These values are gathered from the members' own records, and the series may have further members that aren't given here. A pair of members is compared in the methods that have both. The methods disagree on it if two put it in opposite orders, each by more than any stated margin, and it's otherwise too close to tell if one is within that margin. Signs are counted likewise. A percentage is null where the mean size is within the margin. Agreement between methods doesn't show that they're right.", "quantities": [{"quantity": "the threshold at 0 K of dissociative attachment, with the electron on what is lost, in eV", "methods_and_checks": ["A threshold is the least energy that an electron has to bring for the parts at rest, with no barrier or resonance calculated, and a negative one means that the step gives out energy. Single points in PySCF, in a triple-zeta basis with diffuse functions (quadruple zeta for CCSD(T)), on ωB97X-D3(BJ) structures, with a shared spin–orbit shift and, unless the value is vertical, zero-point energy. A member may never have been made. Each ion has the lowest form that any start reached. Other isomers weren't searched for, and may lie lower. Thresholds of attachment aren't checked against measurements."], "members": [{"member": "e⁻ + SiMe(OEt) → Si(OEt) + CH3⁻", "ωB97M-V": 3.16, "PBE0-D3(BJ)": 3.13, "r²SCAN-D4": 3.04, "B2GP-PLYP-D3(BJ)": 3.1, "CCSD(T)": 3.08}, {"member": "e⁻ + SiMe2(OEt) → SiMe(OEt) + CH3⁻", "ωB97M-V": 2.02, "PBE0-D3(BJ)": 2.4, "r²SCAN-D4": 2.42, "B2GP-PLYP-D3(BJ)": 2.23, "CCSD(T)": 2.1}, {"member": "e⁻ + SiMe3(OEt) → SiMe2(OEt) + CH3⁻", "ωB97M-V": 4.01, "PBE0-D3(BJ)": 3.9, "r²SCAN-D4": 3.79, "B2GP-PLYP-D3(BJ)": 3.94, "CCSD(T)": 3.93}], "agreement": {"margin": 0.05, "all methods": {"on_each_member's_sign": {"agree": 3, "disagree": 0}, "on_each_pair's_order": {"agree": 3, "disagree": 0}}, "PBE0-D3(BJ) against ωB97M-V": {"on_each_member's_sign": {"agree": 3, "disagree": 0}, "on_each_pair's_order": {"agree": 3, "disagree": 0}, "mean_difference": 0.08, "mean_absolute_difference_as_percent_of_the_mean_size": 5.7, "mean_absolute_difference_in_changes_between_members_as_percent_of_their_mean_size": 24.6}, "r²SCAN-D4 against ωB97M-V": {"on_each_member's_sign": {"agree": 3, "disagree": 0}, "on_each_pair's_order": {"agree": 3, "disagree": 0}, "mean_difference": 0.02, "mean_absolute_difference_as_percent_of_the_mean_size": 8.1, "mean_absolute_difference_in_changes_between_members_as_percent_of_their_mean_size": 31.2}, "B2GP-PLYP-D3(BJ) against ωB97M-V": {"on_each_member's_sign": {"agree": 3, "disagree": 0}, "on_each_pair's_order": {"agree": 3, "disagree": 0}, "mean_difference": 0.0267, "mean_absolute_difference_as_percent_of_the_mean_size": 3.7, "mean_absolute_difference_in_changes_between_members_as_percent_of_their_mean_size": 14.1}, "CCSD(T) against ωB97M-V": {"on_each_member's_sign": {"agree": 3, "disagree": 0}, "on_each_pair's_order": {"agree": 3, "disagree": 0}, "mean_difference": -0.0267, "mean_absolute_difference_as_percent_of_the_mean_size": 2.6, "mean_absolute_difference_in_changes_between_members_as_percent_of_their_mean_size": 8.0}}}, {"quantity": "the threshold at 0 K of dissociative ionisation, in eV", "methods_and_checks": ["A threshold is the least energy that an electron has to bring for the parts at rest, with no barrier or resonance calculated, and a negative one means that the step gives out energy. Single points in PySCF, in a triple-zeta basis with diffuse functions (quadruple zeta for CCSD(T)), on ωB97X-D3(BJ) structures, with a shared spin–orbit shift and, unless the value is vertical, zero-point energy. A member may never have been made. Each ion has the lowest form that any start reached. Other isomers weren't searched for, and may lie lower. The check that follows covers only the members that are marked as within it. On 16 measured thresholds of dissociative ionisation (of halomethanes, three hydrides and three carbonyls), ωB97M-V is off by a mean of 0.25 eV (2.1%), which passes the limit of 3% that was set beforehand, as do its trends."], "members": [{"member": "e⁻ + SiMe(OEt) → Si(OEt)⁺ + CH3 + 2 e⁻", "ωB97M-V": 9.13, "PBE0-D3(BJ)": 9.28, "r²SCAN-D4": 9.15, "B2GP-PLYP-D3(BJ)": 9.08, "CCSD(T)": 9.23}, {"member": "e⁻ + SiMe2(OEt) → SiMe(OEt)⁺ + CH3 + 2 e⁻", "ωB97M-V": 9.91, "PBE0-D3(BJ)": 9.98, "r²SCAN-D4": 9.83, "B2GP-PLYP-D3(BJ)": 9.88, "CCSD(T)": 10.04}, {"member": "e⁻ + SiMe3(OEt) → SiMe2(OEt)⁺ + CH3 + 2 e⁻", "ωB97M-V": 9.81, "PBE0-D3(BJ)": 9.77, "r²SCAN-D4": 9.64, "B2GP-PLYP-D3(BJ)": 9.72, "CCSD(T)": 9.9}], "agreement": {"margin": 0.05, "all methods": {"on_each_member's_sign": {"agree": 3, "disagree": 0}, "on_each_pair's_order": {"agree": 3, "disagree": 0}}, "PBE0-D3(BJ) against ωB97M-V": {"on_each_member's_sign": {"agree": 3, "disagree": 0}, "on_each_pair's_order": {"agree": 3, "disagree": 0}, "mean_difference": 0.06, "mean_absolute_difference_as_percent_of_the_mean_size": 0.9, "mean_absolute_difference_in_changes_between_members_as_percent_of_their_mean_size": 24.4}, "r²SCAN-D4 against ωB97M-V": {"on_each_member's_sign": {"agree": 3, "disagree": 0}, "on_each_pair's_order": {"agree": 3, "disagree": 0}, "mean_difference": -0.0767, "mean_absolute_difference_as_percent_of_the_mean_size": 0.9, "mean_absolute_difference_in_changes_between_members_as_percent_of_their_mean_size": 24.4}, "B2GP-PLYP-D3(BJ) against ωB97M-V": {"on_each_member's_sign": {"agree": 3, "disagree": 0}, "on_each_pair's_order": {"agree": 3, "disagree": 0}, "mean_difference": -0.0567, "mean_absolute_difference_as_percent_of_the_mean_size": 0.6, "mean_absolute_difference_in_changes_between_members_as_percent_of_their_mean_size": 7.7}, "CCSD(T) against ωB97M-V": {"on_each_member's_sign": {"agree": 3, "disagree": 0}, "on_each_pair's_order": {"agree": 3, "disagree": 0}, "mean_difference": 0.107, "mean_absolute_difference_as_percent_of_the_mean_size": 1.1, "mean_absolute_difference_in_changes_between_members_as_percent_of_their_mean_size": 5.1}}}, {"quantity": "the threshold at 0 K of dissociative attachment, with the electron on what remains, in eV", "methods_and_checks": ["A threshold is the least energy that an electron has to bring for the parts at rest, with no barrier or resonance calculated, and a negative one means that the step gives out energy. Single points in PySCF, in a triple-zeta basis with diffuse functions (quadruple zeta for CCSD(T)), on ωB97X-D3(BJ) structures, with a shared spin–orbit shift and, unless the value is vertical, zero-point energy. A member may never have been made. Each ion has the lowest form that any start reached. Other isomers weren't searched for, and may lie lower. Thresholds of attachment aren't checked against measurements."], "members": [{"member": "e⁻ + SiMe(OEt) → Si(OEt)⁻ + CH3", "ωB97M-V": 2.87, "PBE0-D3(BJ)": 2.51, "r²SCAN-D4": 2.29, "B2GP-PLYP-D3(BJ)": 2.68, "CCSD(T)": 2.69}, {"member": "e⁻ + SiMe2(OEt) → SiMe(OEt)⁻ + CH3", "ωB97M-V": 2.09, "PBE0-D3(BJ)": 2.11, "r²SCAN-D4": 2.0, "B2GP-PLYP-D3(BJ)": 2.13, "CCSD(T)": 2.06}, {"member": "e⁻ + SiMe3(OEt) → SiMe2(OEt)⁻ + CH3", "ωB97M-V": 3.02, "PBE0-D3(BJ)": 2.99, "r²SCAN-D4": 2.86, "B2GP-PLYP-D3(BJ)": 3.02, "CCSD(T)": 2.97}], "agreement": {"margin": 0.05, "all methods": {"on_each_member's_sign": {"agree": 3, "disagree": 0}, "on_each_pair's_order": {"agree": 3, "disagree": 0}}, "PBE0-D3(BJ) against ωB97M-V": {"on_each_member's_sign": {"agree": 3, "disagree": 0}, "on_each_pair's_order": {"agree": 3, "disagree": 0}, "mean_difference": -0.123, "mean_absolute_difference_as_percent_of_the_mean_size": 5.1, "mean_absolute_difference_in_changes_between_members_as_percent_of_their_mean_size": 40.9}, "r²SCAN-D4 against ωB97M-V": {"on_each_member's_sign": {"agree": 3, "disagree": 0}, "on_each_pair's_order": {"agree": 3, "disagree": 0}, "mean_difference": -0.277, "mean_absolute_difference_as_percent_of_the_mean_size": 10.4, "mean_absolute_difference_in_changes_between_members_as_percent_of_their_mean_size": 52.7}, "B2GP-PLYP-D3(BJ) against ωB97M-V": {"on_each_member's_sign": {"agree": 3, "disagree": 0}, "on_each_pair's_order": {"agree": 3, "disagree": 0}, "mean_difference": -0.05, "mean_absolute_difference_as_percent_of_the_mean_size": 2.9, "mean_absolute_difference_in_changes_between_members_as_percent_of_their_mean_size": 24.7}, "CCSD(T) against ωB97M-V": {"on_each_member's_sign": {"agree": 3, "disagree": 0}, "on_each_pair's_order": {"agree": 3, "disagree": 0}, "mean_difference": -0.0867, "mean_absolute_difference_as_percent_of_the_mean_size": 3.3, "mean_absolute_difference_in_changes_between_members_as_percent_of_their_mean_size": 16.1}}}]}